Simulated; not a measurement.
{"formula": "Mg4Pt3Au", "space_group": "R-3m", "property": "optical response and colour of a metal", "method": {"name": "r²SCAN", "program": "dft", "known_error": "In our tests on 21 metals, its reflectance near 633 nm missed the measured one by 4 percentage points in the median, but by 19 to 28 in copper, TiN and AuAl₂, and in an earlier test by 38 in VN."}, "notes": ["The spectrum is that of independent particles, without local fields or spin–orbit coupling. The free electrons' damping isn't calculated, but taken as 0.1 eV. The transitions between bands are smeared by 0.1 eV, and their lifetimes, which would smooth peaks and dips, are left out.", "A reflectance is a flat surface's at normal incidence, and the colour is that of its mirror reflection in daylight. They and ε are means over polarisations. The film is free-standing and has that mean ε, and the sunlight is AM1.5G. The sphere is far smaller than the wavelength, and a value for a range is a mean over photon energy. The dip is the lowest clear local minimum from 390 to 750 nm, and its place is only rough.", "The lowest plasmon is taken as the first energy at which ε₁ rises through zero with an ε₂ under 2, or under 5 if that zero is sharp. The strongest peak of energy loss can lie far higher. Over 8 eV ε₁ often grazes zero, so the plasmon can be many eV wide, and another zero could have counted. Its energy hasn't been tested against measurement."], "structure": {"cell": {"a": 4.485, "c": 21.99}, "sites": [["Mg", "6c", 0, 0, 0.1232], ["Mg", "6c", 0, 0, 0.3733], ["Pt", "3a", 0, 0, 0], ["Pt", "6c", 0, 0, 0.2501], ["Au", "3b", 0, 0, 0.5]], "relaxed_in": "r²SCAN", "starting_structure": "a calculated one from the Alexandria database"}, "values": {"unscreened_plasma_energy_of_free_electrons_eV": 7.56, "polarisation_of_plasmon_and_onset": "none, as they are those of the mean ε", "lowest_plasmon_eV": 14.92, "interband_onset_eV": null, "reflectance_percent": {"450 nm": 68, "550 nm": 75, "633 nm": 70, "650 nm": 70}, "permittivity_at_633_nm": {"ε1": -14, "ε2": 17}, "dip_in_reflectance": {"wavelength_nm": 650, "reflectance_percent": 70}, "interband_ε2": {"0.5 eV": 66, "0.75 eV": 32, "1 eV": 19, "1.25 eV": 11, "1.5 eV": 11, "2 eV": 16, "3 eV": 6.1, "5 eV": 3.6}, "plasmonic_quality_−ε1/ε2_at_633_nm": 0.82, "colour_CIELAB": {"L*": 89, "a*": -4, "b*": 5, "C*": 6}, "sunlight_absorbed_by_an_opaque_piece_percent": 21, "daylight_through_a_10_nm_film_percent": 28, "width_of_hyperbolic_range_eV": 0.0, "absorption_of_a_small_sphere_in_water_um2_per_um3": {"400 to 700 nm": 21, "700 to 1350 nm": 3.0}, "mean_interband_ε2_from_800_to_2500_nm": 24}, "ground_state": {"method": "r²SCAN", "program": "dft", "energy_above_hull_meV_per_atom": 33, "magnetic_order": "none"}, "notes_on_the_results": {"notes": ["The mean ε₁ first rises through zero at 6.41 eV, but with an ε₂ of 2.7 that is too damped to count as a plasmon. With such a loss a zero counts only if its width is under a fifth of its energy, and this one's width is 3.77 eV. The lowest zero that is sharp, or has little loss, is the plasmon at 14.92 eV.", "Up to 8 eV, the mean ε₂ of the transitions between bands has a local peak of 16 at 2.0 eV. It is already over 1 at 0.3 eV, the lowest energy that is looked at, so no onset is given. A clear window, in which it stays under 1 just above the plasmon, is looked for only where the plasmon lies under 5 eV.", "Between 0.5 and 5 eV, a small sphere of it in water absorbs with its most prominent peak at 4.97 eV, where its cross-section for each volume is 116 μm² per μm³ and ε is −1.8 + 3.7i. The sphere's plasmon needs ε₁ near −3.5 and a small ε₂.", "The remaining notes are on the crystal's structure and ground state.", "Another structure of this formula, one built by analogy with a form of Pt₃AuZn₄, in space group P4/mmm, lies 26 meV per atom below the crystal."]}, "run_times": {"this_property": ["r²SCAN single point with independent-particle optics (8 atoms, 500 k-points, 113 bands, k·p interpolation between the k-points): 99 s on 4 vCPUs (Intel Xeon)."]}}